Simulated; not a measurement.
{"formula": "Mn2Co2Ni2InGa", "space_group": "P-4m2", "property": "magnetic ground state among collinear orders", "method": {"name": "r²SCAN", "program": "dft", "known_error": "On metals of V to Ni other than oxides and halides in our tests, it told rightly whether a magnet has a net moment or is an antiferromagnet in 82 of 96, made strong magnets' net moments 14% too large on average, and gave moments to 13 of 22 that have no magnetic order. Its competing phases and elements may have used any of our builds. Put on one zero, their energies agreed within 0.13 meV per atom in nine of ten, but about one magnetic run in fifty ended in another state."}, "notes": ["The moments are spins alone, and a site's is that within a sphere whose radius is about 0.4 of its atom's shortest bond.", "A label such as Mn1 counts that element's sites, in the structure's order.", "The polarisation is averaged over about 0.1 eV.", "Moments that are too large can reverse the polarisation's sign, as they do in iron.", "r²SCAN puts the magnetic metals Cr, Fe and Co too low in energy beside many of their compounds, so one that has been made can seem unstable, most of all where that element is among its competing phases.", "In our tests r²SCAN made most magnetic metals' net moments too large, a few by over half. A weak moment can be several times too large, and even a large one may not be real."], "caution": "Some of these results are doubtful; see the notes after them.", "structure": {"cell": {"a": 4.138, "c": 5.929}, "sites": [["Mn", "1a", 0, 0, 0], ["Mn", "1c", 0.5, 0.5, 0.5], ["Co", "2g", 0, 0.5, 0.2655], ["Ni", "2g", 0, 0.5, 0.7345], ["In", "1b", 0.5, 0.5, 0], ["Ga", "1d", 0, 0, 0.5]], "relaxed_in": "r²SCAN", "starting_structure": "a calculated one from the Open Quantum Materials Database"}, "values": {"magnetic_order": "ferromagnetic", "kind_of_order_is_decided_in_this_method": true, "net_moment_μB_per_formula_unit": 10.26, "magnetisation_T": 1.18, "site_moments_μB": {"Mn1": 3.62, "Mn2": 3.38, "Co": 1.36, "Ni": 0.52, "In": -0.06, "Ga": -0.07}, "spin_polarisation_at_fermi_level_percent": 46, "list_of_orders": [{"order": "parallel spins", "energy_meV_per_magnetic_atom": 0}, {"order": "spins opposed in half of the Co–Mn2 pairs at 2.49 Å, all of the Co–Mn1 pairs at 4.82 Å and all of the Mn1–Mn1 pairs at 5.93 Å", "energy_meV_per_magnetic_atom": 83}, {"order": "spins opposed in 1/4 of the Co–Mn2 pairs at 2.49 Å, 1/4 of the Co–Mn1 pairs at 4.82 Å and none of the Mn1–Mn1 pairs at 5.93 Å", "energy_meV_per_magnetic_atom": 103}, {"order": "spins opposed in all of the Co–Mn2 pairs at 2.49 Å, none of the Co–Mn1 pairs at 4.82 Å and none of the Mn1–Mn1 pairs at 5.93 Å", "energy_meV_per_magnetic_atom": 156}, {"order": "Co opposed to Mn (spins opposed in all of the Co–Mn2 pairs at 2.49 Å, all of the Co–Mn1 pairs at 4.82 Å and none of the Mn1–Mn1 pairs at 5.93 Å)", "energy_meV_per_magnetic_atom": 235}]}, "ground_state": {"method": "r²SCAN", "program": "dft", "energy_above_hull_meV_per_atom": 41}, "notes_on_the_results": {"notes": ["By their coarse meshes of k-points, the list's energies can be several meV off.", "This is the lowest state found from 12 collinear starts. The list's distances and energies, per Mn or Co or Ni atom, are from rougher runs with fewer k-points, on the structure relaxed from parallel spins. With the two compared states relaxed and with the full k-points, the best other state of short period (spins opposed in 1/4 of the Co–Mn2 pairs at 2.49 Å, 3/4 of Co–Mn1 at 4.82 Å and all of Mn1–Mn1 at 5.93 Å) lies 117 meV per Mn or Co or Ni atom higher. An order that turns over less often, as with two layers up and two down, or unevenly, as with one spin in four, lies closer to parallel spins, at +83 meV per Mn or Co or Ni atom in the rougher runs, but isn't counted as the best other state. At least one more order whose period is longer than the shortest in its direction lies closer too, and isn't counted either. The list leaves out further states, from +121 up."]}}